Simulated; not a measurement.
{"formula": "Mn2CoSi", "space_group": "Pmmm", "property": "magnetocrystalline anisotropy and orbital moments", "method": {"name": "r²SCAN with spin–orbit coupling, in the projected form, by second variation, summed by tetrahedra", "program": "dft", "known_error": "On 20 ferromagnetic metals in our tests, given their measured structures and orders, it had the measured easy direction for 16 and the anisotropy constant within a factor of two for 10, but another order can reverse its sign. r²SCAN has no unique form for spins that can tilt. On 60 random magnets with small cells, in the DFT code but with smearing, older PAW data and coarser k-meshes, the spin–orbit part in its multicollinear form, which we trust less, differed from the projected form's by a median of 21%, and had the other sign for 6. In the projected form, second variation came within 10% of self-consistent runs for 56 of the 58 of those that had both."}, "notes": ["The anisotropy field is 2K/M, the magnetic hardness is √(K/μ₀M²), and the bound on the energy product is for a coercivity as large as that field.", "The anisotropy is for 0 K, and includes the dipolar energy. We haven't tested the orbital moments against measurements.", "The remaining notes are on the crystal's structure and ground state.", "r²SCAN puts the magnetic metals Cr, Fe and Co too low in energy beside many of their compounds, so one that has been made can seem unstable, most of all where that element is among its competing phases.", "r²SCAN can give a metal moments that are too large, or that the real one lacks, and can choose the wrong order.", "r²SCAN's large moments on Mn made several metals' volumes over 5% too large in our tests."], "caution": "The crystal's structure or ground state is in some doubt; see the notes after the results.", "values": {"anisotropy_constant_MJ_per_m3": 0.31, "anisotropy_energy_meV_per_magnetic_atom": 0.031, "easy_axis": "c", "hard_axis": "b", "direction_is_clear_of_the_k_point_error": true, "anisotropy_field_T": 1.5, "magnetic_hardness_parameter": 1.18, "bound_on_the_energy_product_kJ_per_m3": 56, "spin_magnetisation_T": 0.53, "orbital_moments_μB": {"spins along c": {"Mn1": 0.012, "Mn2": 0.025, "Co": 0.05}, "spins along a": {"Mn1": 0.015, "Mn2": 0.014, "Co": 0.04}}}, "structure": {"cell": {"a": 3.208, "b": 3.789, "c": 3.892}, "sites": [["Mn", "1a", 0, 0, 0], ["Mn", "1d", 0.5, 0, 0.5], ["Co", "1f", 0.5, 0.5, 0], ["Si", "1g", 0, 0.5, 0.5]], "relaxed_in": "r²SCAN", "starting_structure": "a calculated one from the Alexandria database"}, "ground_state": {"method": "r²SCAN", "program": "dft", "energy_above_hull_meV_per_atom": 114, "magnetic_order": "ferrimagnetic"}, "notes_on_the_results": {"notes": ["In the calculated order, spins are parallel out to 2.48 Å, and opposed in all of the Mn1–Mn2 pairs at 2.52 Å and in all of the Co–Mn2 pairs at 2.72 Å. An element's sites are numbered as they come in the structure. The real crystal's pattern can be another.", "Spin–orbit coupling is added to the collinear state by second variation. In r²SCAN the spin moments within atomic spheres are Mn1 3.35, Mn2 −2.60, Co 1.41, Si 0.04 μB. The magnetic atoms are taken to be those of Mn1, Mn2 and Co.", "The easiest direction is c. Spins along a cost 0.0309 meV per magnetic atom more, and along b, the hardest, 0.1133. The barrier between the first two is K = 0.314 MJ/m³, to within about 0.007 from the k-points and how they are summed.", "In meV per magnetic atom, the energy along a less that along c is made of +0.098 from spin–orbit coupling in second variation with smearing, +0.000 from removing the smearing and −0.067 from the dipolar fields between the atoms (without a sample's shape). Half the change in each element's spin–orbit energy is Mn +0.096, Co +0.001, Si +0.000. That splits what two elements cause together equally between them, and would add up to the first part if second order were exact.", "Orbital moments are means over a site's atoms, projected on orthogonalised (Löwdin) atomic orbitals, in second variation, and positive where parallel to the atom's spin.", "The dipolar part is summed over the spin density of the run without spin–orbit coupling. It leaves out each atom's field on itself, taking an atom to be all the points that lie nearest to it. With touching spheres as the atoms, it would be −0.064 meV per magnetic atom, in place of −0.067.", "In its projected form, r²SCAN sees the spin density only along the direction that is being tested, so a tilt of the spins away from that direction has no exchange field.", "The finest k-mesh has 6,912 points. The directions' energies are summed on it by tetrahedra, which have no smearing but converge more slowly with the k-mesh. The density, the spin and orbital moments and the elements' shares have a Gaussian smearing of 0.1 eV. The PAW data and the cutoff, of 561 eV, are the defaults of the DFT code.", "The remaining notes are on the crystal's structure and ground state.", "Another structure of this formula, one from the Materials Project in space group F-43m, lies 43 meV per atom below the crystal."]}, "run_times": {"this_property": ["r²SCAN single point (4 atoms, 864 k-points, spin-polarised): 37 s on 4 vCPUs (Intel Xeon).", "NumPy and SciPy, dipolar sum over the spin density: 4 s on 4 vCPUs (Intel Xeon).", "r²SCAN single point with force-theorem magnetic anisotropy, continued from the converged state (4 atoms, 864 k-points, 6,912-point k-mesh for the non-self-consistent bands, spin-polarised): 4.2 min on 4 vCPUs (Intel Xeon).", "Together these used 19 vCPU-minutes."]}}